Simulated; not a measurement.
{"material": "amorphous Sm₀.₉Sc₀.₁O₁.₅ on 4H-SiC", "family": "amorphous insulators on GaN and silicon carbide", "design": {"channel": "4H-SiC", "host": "Sm", "guest": "Sc", "share": 0.1, "nitrogen": 0}, "what": "one periodic stack of partly crystallised Sm₀.₉Sc₀.₁O₁.₅ and 4H-SiC(0001), with two interfaces", "formula": "Sc4Sm32C120H24O66Si120", "method": "Quenched from the melt with the learned potential PET-MAD, and partly relaxed in r²SCAN (our DFT code) with the channel's inner planes held. The barriers use this stack's line-up, HSE06 edges for the channel, and dielectric-dependent PBE0 edges for the vibrating glass. The channel is two mirrored halves, whose backs are capped with hydrogen and face each other across a gap.", "check_against_measurements": {"summary": "Barriers for holes were compared with 18 photoemission values from three groups, mostly of simple oxides on GaN. A change of insulator within one group's values was 0.63 eV off, against 1.03 eV for predicting no change, but among the metal oxides alone it was hardly better than predicting no change. Barriers for electrons failed the same check (1.6 eV off, no better than no change), and oxynitrides, the interface's own dipole and the other properties are unchecked.", "properties": {"barrier for holes": {"bar": "missed, with an error in a change of 0.63 eV, where 0.5 was allowed and predicting no change gives 1.03", "least_change_taken_as_resolved": "0.65 eV"}}, "failed": {"barrier for electrons": "an error in a change of 1.63 eV, against a bar of 0.50 and 1.60 for predicting no change"}}, "known_limit": "Against 12 measured cases on GaN and SiC, ten of this method's conduction edges were within about 0.8 eV, as often high as low. MgO's was about 3 eV too low, and that of an oxide of Al and Ti 1.5 eV too high. So a change in the barrier for electrons between insulators was no better than predicting none. Where our DFT code holds a lanthanide's 4f shell in the core, it uses pslibrary's PAW files with an added f projector. That projector was set by agreement with VASP, so a repeat in VASP isn't wholly independent.", "caveats": ["The learned potential treated Sm as Y. DFT has Sm with its 4f shell in the core, so the edges leave out any 4f levels.", "By our own rule, a cell is partly crystallised if its cations' strongest Bragg peak is over half a perfect crystal's. Glassy ones have 0.15 to 0.4 of it, and some lie between.", "The hybrid's gaps of these glasses can miss those of real films by about 2 eV either way. Silica's is 9.9 eV against a measured 8.9 (Afanas'ev and Stesmans, 2000), and MgO's barriers on GaN are 2.3 eV for holes and 0.1 for electrons, against a measured 1.2 and 2.8 (Supardan and colleagues, 2019)."], "caution": "Some of these results are doubtful; see the notes after them.", "quench_ps": 13.8, "partly_crystallised": true, "strongest_bragg_peak_of_the_cations": 0.612, "barriers_ev": {"electrons": -0.548, "holes": 2.532}, "r2scan_gap_at_one_k_point_ev": 1.687, "largest_force_left_ev_angstrom": 0.184, "structure_from_learned_potential": {"lattice_angstrom": [[9.228, 5.328, 0.0], [-9.228, 5.328, 0.0], [0.0, 0.0, 45.046]], "sites_fractional": [["Si", 0.9984, 0.5018, 0.6079], ["Si", 0.1615, 0.8333, 0.6064], ["Si", 0.9989, 0.0014, 0.6078], ["Si", 0.1632, 0.33, 0.6072], ["Si", 0.3286, 0.6688, 0.6092], ["Si", 0.3303, 0.1659, 0.6078], ["Si", 0.4981, 0.5028, 0.6084], ["Si", 0.6649, 0.8386, 0.6096], ["Si", 0.4971, 0.003, 0.6086], ["Si", 0.6654, 0.3371, 0.609], ["Si", 0.8299, 0.669, 0.6103], ["Si", 0.8304, 0.1728, 0.608], ["C", 0.1647, 0.6676, 0.5939], ["C", 0.33, 0.0002, 0.5939], ["C", 0.1653, 0.1662, 0.5934], ["C", 0.3305, 0.5018, 0.5951], ["C", 0.4965, 0.8342, 0.5953], ["C", 0.4978, 0.3351, 0.595], ["C", 0.6644, 0.6698, 0.5951], ["C", 0.832, 0.0042, 0.5951], ["C", 0.6638, 0.17, 0.5943], ["C", 0.8318, 0.5029, 0.595], ["C", 0.9951, 0.8334, 0.5941], ["C", 0.9992, 0.3357, 0.594], ["Si", 0.1666, 0.6667, 0.5522], ["Si", 0.3329, 0.0001, 0.5523], ["Si", 0.1664, 0.1664, 0.552], ["Si", 0.3331, 0.5007, 0.5527], ["Si", 0.4993, 0.8331, 0.553], ["Si", 0.4999, 0.3337, 0.5527], ["Si", 0.6665, 0.6673, 0.5531], ["Si", 0.8329, 0.0005, 0.5528], ["Si", 0.6662, 0.1673, 0.5526], ["Si", 0.8329, 0.5006, 0.5529], ["Si", 0.9985, 0.8329, 0.5524], ["Si", 0.9997, 0.3336, 0.5523], ["C", 0.1667, 0.5, 0.5386], ["C", 0.3333, 0.8333, 0.5386], ["C", 0.1667, 1.0, 0.5386], ["C", 0.3333, 0.3333, 0.5386], ["C", 0.5, 0.6667, 0.5386], ["C", 0.5, 0.1667, 0.5386], ["C", 0.6667, 0.5, 0.5386], ["C", 0.8333, 0.8333, 0.5386], ["C", 0.6667, 1.0, 0.5386], ["C", 0.8333, 0.3333, 0.5386], ["C", 0.0, 0.6667, 0.5386], ["C", 0.0, 0.1667, 0.5386], ["Si", 0.1667, 0.5, 0.4966], ["Si", 0.3333, 0.8333, 0.4966], ["Si", 0.1667, 1.0, 0.4966], ["Si", 0.3333, 0.3333, 0.4966], ["Si", 0.5, 0.6667, 0.4966], ["Si", 0.5, 0.1667, 0.4966], ["Si", 0.6667, 0.5, 0.4966], ["Si", 0.8333, 0.8333, 0.4966], ["Si", 0.6667, 1.0, 0.4966], ["Si", 0.8333, 0.3333, 0.4966], ["Si", 0.0, 0.6667, 0.4966], ["Si", 0.0, 0.1667, 0.4966], ["C", 0.1667, 0.6667, 0.4826], ["C", 0.3333, 0.0, 0.4826], ["C", 0.1667, 0.1667, 0.4826], ["C", 0.3333, 0.5, 0.4826], ["C", 0.5, 0.8333, 0.4826], ["C", 0.5, 0.3333, 0.4826], ["C", 0.6667, 0.6667, 0.4826], ["C", 0.8333, 0.0, 0.4826], ["C", 0.6667, 0.1667, 0.4826], ["C", 0.8333, 0.5, 0.4826], ["C", 0.0, 0.8333, 0.4826], ["C", 0.0, 0.3333, 0.4826], ["Si", 0.1667, 0.6667, 0.4407], ["Si", 0.3333, 0.0, 0.4407], ["Si", 0.1667, 0.1667, 0.4407], ["Si", 0.3333, 0.5, 0.4407], ["Si", 0.5, 0.8333, 0.4407], ["Si", 0.5, 0.3333, 0.4407], ["Si", 0.6667, 0.6667, 0.4407], ["Si", 0.8333, 0.0, 0.4407], ["Si", 0.6667, 0.1667, 0.4407], ["Si", 0.8333, 0.5, 0.4407], ["Si", 0.0, 0.8333, 0.4407], ["Si", 0.0, 0.3333, 0.4407], ["C", 1.0, 0.5, 0.4268], ["C", 0.1667, 0.8333, 0.4268], ["C", 0.0, 0.0, 0.4268], ["C", 0.1667, 0.3333, 0.4268], ["C", 0.3333, 0.6667, 0.4268], ["C", 0.3333, 0.1667, 0.4268], ["C", 0.5, 0.5, 0.4268], ["C", 0.6667, 0.8333, 0.4268], ["C", 0.5, 1.0, 0.4268], ["C", 0.6667, 0.3333, 0.4268], ["C", 0.8333, 0.6667, 0.4268], ["C", 0.8333, 0.1667, 0.4268], ["Si", 1.0, 0.5, 0.3848], ["Si", 0.1667, 0.8333, 0.3848], ["Si", 0.0, 0.0, 0.3848], ["Si", 0.1667, 0.3333, 0.3848], ["Si", 0.3333, 0.6667, 0.3848], ["Si", 0.3333, 0.1667, 0.3848], ["Si", 0.5, 0.5, 0.3848], ["Si", 0.6667, 0.8333, 0.3848], ["Si", 0.5, 1.0, 0.3848], ["Si", 0.6667, 0.3333, 0.3848], ["Si", 0.8333, 0.6667, 0.3848], ["Si", 0.8333, 0.1667, 0.3848], ["C", 0.1667, 0.6667, 0.3708], ["C", 0.3333, 0.0, 0.3708], ["C", 0.1667, 0.1667, 0.3708], ["C", 0.3333, 0.5, 0.3708], ["C", 0.5, 0.8333, 0.3708], ["C", 0.5, 0.3333, 0.3708], ["C", 0.6667, 0.6667, 0.3708], ["C", 0.8333, 0.0, 0.3708], ["C", 0.6667, 0.1667, 0.3708], ["C", 0.8333, 0.5, 0.3708], ["C", 0.0, 0.8333, 0.3708], ["C", 0.0, 0.3333, 0.3708], ["H", 0.1667, 0.6667, 0.347], ["H", 0.3333, 0.0, 0.347], ["H", 0.1667, 0.1667, 0.347], ["H", 0.3333, 0.5, 0.347], ["H", 0.5, 0.8333, 0.347], ["H", 0.5, 0.3333, 0.347], ["H", 0.6667, 0.6667, 0.347], ["H", 0.8333, 0.0, 0.347], ["H", 0.6667, 0.1667, 0.347], ["H", 0.8333, 0.5, 0.347], ["H", 0.0, 0.8333, 0.347], ["H", 0.0, 0.3333, 0.347], ["Si", 0.0048, 0.5008, 0.9995], ["Si", 0.1726, 0.8303, 0.0003], ["Si", 0.0054, 0.001, 0.0014], ["Si", 0.1668, 0.3325, 0.9986], ["Si", 0.3447, 0.6726, 0.9994], ["Si", 0.3314, 0.1648, 0.9971], ["Si", 0.5071, 0.504, 0.9992], ["Si", 0.6736, 0.8361, 0.9987], ["Si", 0.5012, 0.0054, 0.9999], ["Si", 0.6671, 0.336, 0.9992], ["Si", 0.844, 0.6697, 0.0005], ["Si", 0.8338, 0.1694, 0.0005], ["C", 0.1725, 0.6651, 0.0138], ["C", 0.3339, 0.0018, 0.0136], ["C", 0.1702, 0.1693, 0.0137], ["C", 0.3367, 0.5008, 0.0125], ["C", 0.508, 0.8391, 0.0135], ["C", 0.4987, 0.3327, 0.0126], ["C", 0.6734, 0.67, 0.0133], ["C", 0.8367, 0.0021, 0.0135], ["C", 0.6682, 0.17, 0.0141], ["C", 0.8373, 0.5002, 0.0138], ["C", 0.0073, 0.8353, 0.0147], ["C", 0.0024, 0.3341, 0.0137], ["Si", 0.1676, 0.6662, 0.0557], ["Si", 0.3332, 0.0008, 0.0555], ["Si", 0.1679, 0.1676, 0.0556], ["Si", 0.3336, 0.4998, 0.0552], ["Si", 0.5016, 0.8344, 0.0555], ["Si", 0.4991, 0.3327, 0.0551], ["Si", 0.6676, 0.6673, 0.0555], ["Si", 0.8333, 0.0001, 0.0558], ["Si", 0.6668, 0.1674, 0.0558], ["Si", 0.8339, 0.4997, 0.0557], ["Si", 0.0014, 0.8336, 0.0562], ["Si", 0.0006, 0.3336, 0.0557], ["C", 0.1667, 0.5, 0.0697], ["C", 0.3333, 0.8333, 0.0697], ["C", 0.1667, 1.0, 0.0697], ["C", 0.3333, 0.3333, 0.0697], ["C", 0.5, 0.6667, 0.0697], ["C", 0.5, 0.1667, 0.0697], ["C", 0.6667, 0.5, 0.0697], ["C", 0.8333, 0.8333, 0.0697], ["C", 0.6667, 1.0, 0.0697], ["C", 0.8333, 0.3333, 0.0697], ["C", 0.0, 0.6667, 0.0697], ["C", 0.0, 0.1667, 0.0697], ["Si", 0.1667, 0.5, 0.1118], ["Si", 0.3333, 0.8333, 0.1118], ["Si", 0.1667, 1.0, 0.1118], ["Si", 0.3333, 0.3333, 0.1118], ["Si", 0.5, 0.6667, 0.1118], ["Si", 0.5, 0.1667, 0.1118], ["Si", 0.6667, 0.5, 0.1118], ["Si", 0.8333, 0.8333, 0.1118], ["Si", 0.6667, 1.0, 0.1118], ["Si", 0.8333, 0.3333, 0.1118], ["Si", 0.0, 0.6667, 0.1118], ["Si", 0.0, 0.1667, 0.1118], ["C", 0.1667, 0.6667, 0.1258], ["C", 0.3333, 0.0, 0.1258], ["C", 0.1667, 0.1667, 0.1258], ["C", 0.3333, 0.5, 0.1258], ["C", 0.5, 0.8333, 0.1258], ["C", 0.5, 0.3333, 0.1258], ["C", 0.6667, 0.6667, 0.1258], ["C", 0.8333, 0.0, 0.1258], ["C", 0.6667, 0.1667, 0.1258], ["C", 0.8333, 0.5, 0.1258], ["C", 0.0, 0.8333, 0.1258], ["C", 0.0, 0.3333, 0.1258], ["Si", 0.1667, 0.6667, 0.1677], ["Si", 0.3333, 0.0, 0.1677], ["Si", 0.1667, 0.1667, 0.1677], ["Si", 0.3333, 0.5, 0.1677], ["Si", 0.5, 0.8333, 0.1677], ["Si", 0.5, 0.3333, 0.1677], ["Si", 0.6667, 0.6667, 0.1677], ["Si", 0.8333, 0.0, 0.1677], ["Si", 0.6667, 0.1667, 0.1677], ["Si", 0.8333, 0.5, 0.1677], ["Si", 0.0, 0.8333, 0.1677], ["Si", 0.0, 0.3333, 0.1677], ["C", 1.0, 0.5, 0.1815], ["C", 0.1667, 0.8333, 0.1815], ["C", 0.0, 0.0, 0.1815], ["C", 0.1667, 0.3333, 0.1815], ["C", 0.3333, 0.6667, 0.1815], ["C", 0.3333, 0.1667, 0.1815], ["C", 0.5, 0.5, 0.1815], ["C", 0.6667, 0.8333, 0.1815], ["C", 0.5, 1.0, 0.1815], ["C", 0.6667, 0.3333, 0.1815], ["C", 0.8333, 0.6667, 0.1815], ["C", 0.8333, 0.1667, 0.1815], ["Si", 1.0, 0.5, 0.2236], ["Si", 0.1667, 0.8333, 0.2236], ["Si", 0.0, 0.0, 0.2236], ["Si", 0.1667, 0.3333, 0.2236], ["Si", 0.3333, 0.6667, 0.2236], ["Si", 0.3333, 0.1667, 0.2236], ["Si", 0.5, 0.5, 0.2236], ["Si", 0.6667, 0.8333, 0.2236], ["Si", 0.5, 1.0, 0.2236], ["Si", 0.6667, 0.3333, 0.2236], ["Si", 0.8333, 0.6667, 0.2236], ["Si", 0.8333, 0.1667, 0.2236], ["C", 0.1667, 0.6667, 0.2376], ["C", 0.3333, 0.0, 0.2376], ["C", 0.1667, 0.1667, 0.2376], ["C", 0.3333, 0.5, 0.2376], ["C", 0.5, 0.8333, 0.2376], ["C", 0.5, 0.3333, 0.2376], ["C", 0.6667, 0.6667, 0.2376], ["C", 0.8333, 0.0, 0.2376], ["C", 0.6667, 0.1667, 0.2376], ["C", 0.8333, 0.5, 0.2376], ["C", 0.0, 0.8333, 0.2376], ["C", 0.0, 0.3333, 0.2376], ["H", 0.1667, 0.6667, 0.2613], ["H", 0.3333, 0.0, 0.2613], ["H", 0.1667, 0.1667, 0.2613], ["H", 0.3333, 0.5, 0.2613], ["H", 0.5, 0.8333, 0.2613], ["H", 0.5, 0.3333, 0.2613], ["H", 0.6667, 0.6667, 0.2613], ["H", 0.8333, 0.0, 0.2613], ["H", 0.6667, 0.1667, 0.2613], ["H", 0.8333, 0.5, 0.2613], ["H", 0.0, 0.8333, 0.2613], ["H", 0.0, 0.3333, 0.2613], ["Sm", 0.546, 0.9849, 0.6873], ["O", 0.5764, 0.8139, 0.706], ["Sm", 0.9777, 0.1709, 0.8033], ["O", 0.728, 0.7303, 0.8598], ["O", 0.8381, 0.4084, 0.7519], ["O", 0.3028, 0.4295, 0.8429], ["Sm", 0.2744, 0.5903, 0.8085], ["O", 0.3676, 0.69, 0.9634], ["O", 0.4921, 0.5023, 0.6454], ["O", 0.2695, 0.6161, 0.7449], ["Sm", 0.2922, 0.4825, 0.6736], ["Sm", 0.3096, 0.861, 0.8636], ["O", 0.4333, 0.5236, 0.7836], ["O", 0.8304, 0.1727, 0.9639], ["Sc", 0.0038, 0.5665, 0.8767], ["Sm", 0.4808, 0.3156, 0.677], ["O", 0.4695, 0.5008, 0.7015], ["O", 0.1859, 0.6302, 0.8507], ["O", 0.0827, 0.37, 0.6968], ["Sm", 0.4055, 0.3366, 0.8051], ["O", 0.9796, 0.1637, 0.7534], ["Sm", 0.7571, 0.1817, 0.8595], ["O", 0.8657, 0.6788, 0.9647], ["Sm", 0.9697, 0.1513, 0.6743], ["O", 0.9872, 0.5848, 0.7026], ["O", 0.4958, 0.0094, 0.644], ["Sc", 0.6343, 0.2246, 0.745], ["O", 0.0106, 0.0005, 0.9651], ["O", 0.8322, 0.5405, 0.9049], ["O", 0.0103, 0.497, 0.9626], ["Sm", 0.6845, 0.509, 0.8691], ["O", 0.7641, 0.1669, 0.8071], ["O", 0.6235, 0.4822, 0.8227], ["O", 0.1456, 0.7623, 0.9018], ["O", 0.7805, 0.1276, 0.7028], ["O", 0.2847, 0.8652, 0.6961], ["O", 0.5235, 0.0074, 0.7481], ["Sm", 0.0918, 0.8823, 0.8023], ["O", 0.1951, 0.1366, 0.7907], ["O", 0.0021, 0.5071, 0.6444], ["Sm", 0.8239, 0.3524, 0.9342], ["O", 0.9104, 0.8969, 0.912], ["O", 0.1492, 0.8251, 0.6428], ["O", 0.7498, 0.125, 0.9076], ["O", 0.4998, 0.7547, 0.828], ["O", 0.3265, 0.1595, 0.6444], ["Sm", 0.5805, 0.9364, 0.9339], ["O", 0.5576, 0.2834, 0.7786], ["O", 0.1302, 0.9108, 0.85], ["O", 0.0051, 0.4066, 0.8976], ["O", 0.6657, 0.8475, 0.6458], ["Sm", 0.2953, 0.8343, 0.7452], ["O", 0.2822, 0.4974, 0.9051], ["Sm", 0.4574, 0.6376, 0.8734], ["Sm", 0.9009, 0.6569, 0.7404], ["O", 0.2955, 0.8305, 0.7964], ["O", 0.1582, 0.3222, 0.9617], ["O", 0.1593, 0.3149, 0.6434], ["Sc", 0.145, 0.3427, 0.8763], ["Sm", 0.6737, 0.6963, 0.6762], ["Sm", 0.2018, 0.6268, 0.9323], ["Sm", 0.1656, 0.9892, 0.6751], ["O", 0.0105, 0.0079, 0.6441], ["Sm", 0.3478, 0.3597, 0.9332], ["Sm", 0.9489, 0.9433, 0.8642], ["Sm", 0.781, 0.9577, 0.7336], ["O", 0.6674, 0.3419, 0.9632], ["O", 0.8215, 0.6723, 0.6464], ["O", 0.0722, 0.4063, 0.7925], ["O", 0.5262, 0.041, 0.847], ["Sm", 0.9593, 0.1199, 0.9335], ["O", 0.1767, 0.8153, 0.9641], ["O", 0.2896, 0.1739, 0.7048], ["O", 0.4369, 0.8053, 0.8978], ["O", 0.1513, 0.1909, 0.9029], ["O", 0.1072, 0.8739, 0.7504], ["O", 0.6669, 0.3451, 0.6455], ["O", 0.4957, 0.0149, 0.9641], ["Sm", 0.6902, 0.7207, 0.8097], ["O", 0.9082, 0.9273, 0.8134], ["O", 0.3133, 0.1572, 0.9601], ["O", 0.8345, 0.1935, 0.6442], ["Sm", 0.7788, 0.4177, 0.8014], ["O", 0.981, 0.9915, 0.7054], ["Sm", 0.4972, 0.6372, 0.7414], ["Sm", 0.5474, 0.9588, 0.8019], ["Sm", 0.1262, 0.9314, 0.9342], ["O", 0.684, 0.8392, 0.9611], ["O", 0.6142, 0.256, 0.7025], ["Sm", 0.0454, 0.4071, 0.744], ["O", 0.5208, 0.5156, 0.9627], ["O", 0.3088, 0.6602, 0.6466], ["O", 0.9613, 0.1636, 0.8542], ["O", 0.7439, 0.7097, 0.7261], ["O", 0.8857, 0.6591, 0.7899], ["O", 0.6458, 0.8375, 0.7725], ["Sc", 0.1435, 0.6806, 0.6711], ["Sm", 0.8342, 0.3598, 0.678], ["O", 0.5396, 0.5126, 0.9013], ["Sm", 0.1453, 0.1006, 0.7422], ["Sm", 0.7232, 0.6738, 0.934], ["O", 0.8238, 0.4156, 0.85]]}, "structure_after_r2scan": {"lattice_angstrom": [[9.228, 5.328, 0.0], [-9.228, 5.328, 0.0], [0.0, 0.0, 45.046]], "sites_fractional": [["Si", 0.9946, 0.495, 0.6067], ["Si", 0.1594, 0.8269, 0.6048], ["Si", 0.9955, 0.9951, 0.6068], ["Si", 0.1607, 0.3287, 0.6074], ["Si", 0.3269, 0.6641, 0.6083], ["Si", 0.3212, 0.158, 0.6069], ["Si", 0.4949, 0.4982, 0.6083], ["Si", 0.6619, 0.8361, 0.61], ["Si", 0.4924, 0.0017, 0.6074], ["Si", 0.6636, 0.3335, 0.6076], ["Si", 0.8314, 0.6649, 0.6098], ["Si", 0.8275, 0.1666, 0.6072], ["C", 0.1623, 0.6614, 0.5931], ["C", 0.3258, 0.9959, 0.5928], ["C", 0.1602, 0.1639, 0.5931], ["C", 0.329, 0.4982, 0.5948], ["C", 0.4946, 0.8324, 0.5954], ["C", 0.4934, 0.3296, 0.5951], ["C", 0.6634, 0.667, 0.596], ["C", 0.8287, 0.9988, 0.5947], ["C", 0.662, 0.1664, 0.5937], ["C", 0.8298, 0.4993, 0.5941], ["C", 0.994, 0.8292, 0.5932], ["C", 0.9961, 0.3303, 0.5935], ["Si", 0.1662, 0.6654, 0.5518], ["Si", 0.3321, 0.9994, 0.5517], ["Si", 0.1655, 0.1662, 0.5519], ["Si", 0.3327, 0.4999, 0.5526], ["Si", 0.4991, 0.8329, 0.5529], ["Si", 0.4988, 0.3326, 0.5527], ["Si", 0.6664, 0.6671, 0.5533], ["Si", 0.8323, 0.9995, 0.5526], ["Si", 0.6661, 0.1668, 0.5522], ["Si", 0.8328, 0.5002, 0.5524], ["Si", 0.9984, 0.8322, 0.5519], ["Si", 0.9994, 0.3326, 0.552], ["C", 0.1667, 0.5, 0.5386], ["C", 0.3333, 0.8333, 0.5386], ["C", 0.1667, 1.0, 0.5386], ["C", 0.3333, 0.3333, 0.5386], ["C", 0.5, 0.6667, 0.5386], ["C", 0.5, 0.1667, 0.5386], ["C", 0.6667, 0.5, 0.5386], ["C", 0.8333, 0.8333, 0.5386], ["C", 0.6667, 1.0, 0.5386], ["C", 0.8333, 0.3333, 0.5386], ["C", 0.0, 0.6667, 0.5386], ["C", 0.0, 0.1667, 0.5386], ["Si", 0.1667, 0.5, 0.4966], ["Si", 0.3333, 0.8333, 0.4966], ["Si", 0.1667, 1.0, 0.4966], ["Si", 0.3333, 0.3333, 0.4966], ["Si", 0.5, 0.6667, 0.4966], ["Si", 0.5, 0.1667, 0.4966], ["Si", 0.6667, 0.5, 0.4966], ["Si", 0.8333, 0.8333, 0.4966], ["Si", 0.6667, 1.0, 0.4966], ["Si", 0.8333, 0.3333, 0.4966], ["Si", 0.0, 0.6667, 0.4966], ["Si", 0.0, 0.1667, 0.4966], ["C", 0.1667, 0.6667, 0.4826], ["C", 0.3333, 0.0, 0.4826], ["C", 0.1667, 0.1667, 0.4826], ["C", 0.3333, 0.5, 0.4826], ["C", 0.5, 0.8333, 0.4826], ["C", 0.5, 0.3333, 0.4826], ["C", 0.6667, 0.6667, 0.4826], ["C", 0.8333, 0.0, 0.4826], ["C", 0.6667, 0.1667, 0.4826], ["C", 0.8333, 0.5, 0.4826], ["C", 0.0, 0.8333, 0.4826], ["C", 0.0, 0.3333, 0.4826], ["Si", 0.1667, 0.6667, 0.4407], ["Si", 0.3333, 0.0, 0.4407], ["Si", 0.1667, 0.1667, 0.4407], ["Si", 0.3333, 0.5, 0.4407], ["Si", 0.5, 0.8333, 0.4407], ["Si", 0.5, 0.3333, 0.4407], ["Si", 0.6667, 0.6667, 0.4407], ["Si", 0.8333, 0.0, 0.4407], ["Si", 0.6667, 0.1667, 0.4407], ["Si", 0.8333, 0.5, 0.4407], ["Si", 0.0, 0.8333, 0.4407], ["Si", 0.0, 0.3333, 0.4407], ["C", 1.0, 0.5, 0.4268], ["C", 0.1667, 0.8333, 0.4268], ["C", 0.0, 0.0, 0.4268], ["C", 0.1667, 0.3333, 0.4268], ["C", 0.3333, 0.6667, 0.4268], ["C", 0.3333, 0.1667, 0.4268], ["C", 0.5, 0.5, 0.4268], ["C", 0.6667, 0.8333, 0.4268], ["C", 0.5, 1.0, 0.4268], ["C", 0.6667, 0.3333, 0.4268], ["C", 0.8333, 0.6667, 0.4268], ["C", 0.8333, 0.1667, 0.4268], ["Si", 1.0, 0.5, 0.3848], ["Si", 0.1667, 0.8333, 0.3848], ["Si", 0.0, 0.0, 0.3848], ["Si", 0.1667, 0.3333, 0.3848], ["Si", 0.3333, 0.6667, 0.3848], ["Si", 0.3333, 0.1667, 0.3848], ["Si", 0.5, 0.5, 0.3848], ["Si", 0.6667, 0.8333, 0.3848], ["Si", 0.5, 1.0, 0.3848], ["Si", 0.6667, 0.3333, 0.3848], ["Si", 0.8333, 0.6667, 0.3848], ["Si", 0.8333, 0.1667, 0.3848], ["C", 0.1667, 0.6667, 0.3708], ["C", 0.3333, 0.0, 0.3708], ["C", 0.1667, 0.1667, 0.3708], ["C", 0.3333, 0.5, 0.3708], ["C", 0.5, 0.8333, 0.3708], ["C", 0.5, 0.3333, 0.3708], ["C", 0.6667, 0.6667, 0.3708], ["C", 0.8333, 0.0, 0.3708], ["C", 0.6667, 0.1667, 0.3708], ["C", 0.8333, 0.5, 0.3708], ["C", 0.0, 0.8333, 0.3708], ["C", 0.0, 0.3333, 0.3708], ["H", 0.1667, 0.6667, 0.347], ["H", 0.3333, 0.0, 0.347], ["H", 0.1667, 0.1667, 0.347], ["H", 0.3333, 0.5, 0.347], ["H", 0.5, 0.8333, 0.347], ["H", 0.5, 0.3333, 0.347], ["H", 0.6667, 0.6667, 0.347], ["H", 0.8333, 0.0, 0.347], ["H", 0.6667, 0.1667, 0.347], ["H", 0.8333, 0.5, 0.347], ["H", 0.0, 0.8333, 0.347], ["H", 0.0, 0.3333, 0.347], ["Si", 0.9983, 0.496, 0.0004], ["Si", 0.1786, 0.8331, 0.0011], ["Si", 0.008, 0.0018, 0.0011], ["Si", 0.1688, 0.3365, 0.9999], ["Si", 0.3394, 0.6692, 0.0012], ["Si", 0.3338, 0.163, 0.9999], ["Si", 0.4977, 0.4981, 0.0003], ["Si", 0.6746, 0.8352, 0.9991], ["Si", 0.5087, 0.0149, 0.0003], ["Si", 0.6677, 0.3448, 0.0009], ["Si", 0.8496, 0.6736, 0.0014], ["Si", 0.8392, 0.1677, 0.002], ["C", 0.1687, 0.6627, 0.0143], ["C", 0.3388, 0.0019, 0.015], ["C", 0.1705, 0.1704, 0.014], ["C", 0.3359, 0.5021, 0.0146], ["C", 0.5077, 0.8405, 0.0127], ["C", 0.4981, 0.333, 0.0145], ["C", 0.6723, 0.6667, 0.0124], ["C", 0.8379, 0.9992, 0.0142], ["C", 0.6749, 0.1772, 0.0142], ["C", 0.8379, 0.5037, 0.015], ["C", 0.0116, 0.8384, 0.015], ["C", 0.0035, 0.334, 0.0148], ["Si", 0.1665, 0.6653, 0.056], ["Si", 0.3341, 0.0004, 0.0562], ["Si", 0.1673, 0.1675, 0.0557], ["Si", 0.3332, 0.4997, 0.0561], ["Si", 0.5016, 0.835, 0.0554], ["Si", 0.4991, 0.3328, 0.056], ["Si", 0.6675, 0.6665, 0.0554], ["Si", 0.8338, 0.9994, 0.056], ["Si", 0.6679, 0.1689, 0.056], ["Si", 0.8341, 0.5004, 0.0563], ["Si", 0.0023, 0.8343, 0.0563], ["Si", 0.0009, 0.3336, 0.0562], ["C", 0.1667, 0.5, 0.0697], ["C", 0.3333, 0.8333, 0.0697], ["C", 0.1667, 1.0, 0.0697], ["C", 0.3333, 0.3333, 0.0697], ["C", 0.5, 0.6667, 0.0697], ["C", 0.5, 0.1667, 0.0697], ["C", 0.6667, 0.5, 0.0697], ["C", 0.8333, 0.8333, 0.0697], ["C", 0.6667, 1.0, 0.0697], ["C", 0.8333, 0.3333, 0.0697], ["C", 0.0, 0.6667, 0.0697], ["C", 0.0, 0.1667, 0.0697], ["Si", 0.1667, 0.5, 0.1118], ["Si", 0.3333, 0.8333, 0.1118], ["Si", 0.1667, 1.0, 0.1118], ["Si", 0.3333, 0.3333, 0.1118], ["Si", 0.5, 0.6667, 0.1118], ["Si", 0.5, 0.1667, 0.1118], ["Si", 0.6667, 0.5, 0.1118], ["Si", 0.8333, 0.8333, 0.1118], ["Si", 0.6667, 1.0, 0.1118], ["Si", 0.8333, 0.3333, 0.1118], ["Si", 0.0, 0.6667, 0.1118], ["Si", 0.0, 0.1667, 0.1118], ["C", 0.1667, 0.6667, 0.1258], ["C", 0.3333, 0.0, 0.1258], ["C", 0.1667, 0.1667, 0.1258], ["C", 0.3333, 0.5, 0.1258], ["C", 0.5, 0.8333, 0.1258], ["C", 0.5, 0.3333, 0.1258], ["C", 0.6667, 0.6667, 0.1258], ["C", 0.8333, 0.0, 0.1258], ["C", 0.6667, 0.1667, 0.1258], ["C", 0.8333, 0.5, 0.1258], ["C", 0.0, 0.8333, 0.1258], ["C", 0.0, 0.3333, 0.1258], ["Si", 0.1667, 0.6667, 0.1677], ["Si", 0.3333, 0.0, 0.1677], ["Si", 0.1667, 0.1667, 0.1677], ["Si", 0.3333, 0.5, 0.1677], ["Si", 0.5, 0.8333, 0.1677], ["Si", 0.5, 0.3333, 0.1677], ["Si", 0.6667, 0.6667, 0.1677], ["Si", 0.8333, 0.0, 0.1677], ["Si", 0.6667, 0.1667, 0.1677], ["Si", 0.8333, 0.5, 0.1677], ["Si", 0.0, 0.8333, 0.1677], ["Si", 0.0, 0.3333, 0.1677], ["C", 1.0, 0.5, 0.1815], ["C", 0.1667, 0.8333, 0.1815], ["C", 0.0, 0.0, 0.1815], ["C", 0.1667, 0.3333, 0.1815], ["C", 0.3333, 0.6667, 0.1815], ["C", 0.3333, 0.1667, 0.1815], ["C", 0.5, 0.5, 0.1815], ["C", 0.6667, 0.8333, 0.1815], ["C", 0.5, 1.0, 0.1815], ["C", 0.6667, 0.3333, 0.1815], ["C", 0.8333, 0.6667, 0.1815], ["C", 0.8333, 0.1667, 0.1815], ["Si", 1.0, 0.5, 0.2236], ["Si", 0.1667, 0.8333, 0.2236], ["Si", 0.0, 0.0, 0.2236], ["Si", 0.1667, 0.3333, 0.2236], ["Si", 0.3333, 0.6667, 0.2236], ["Si", 0.3333, 0.1667, 0.2236], ["Si", 0.5, 0.5, 0.2236], ["Si", 0.6667, 0.8333, 0.2236], ["Si", 0.5, 1.0, 0.2236], ["Si", 0.6667, 0.3333, 0.2236], ["Si", 0.8333, 0.6667, 0.2236], ["Si", 0.8333, 0.1667, 0.2236], ["C", 0.1667, 0.6667, 0.2376], ["C", 0.3333, 0.0, 0.2376], ["C", 0.1667, 0.1667, 0.2376], ["C", 0.3333, 0.5, 0.2376], ["C", 0.5, 0.8333, 0.2376], ["C", 0.5, 0.3333, 0.2376], ["C", 0.6667, 0.6667, 0.2376], ["C", 0.8333, 0.0, 0.2376], ["C", 0.6667, 0.1667, 0.2376], ["C", 0.8333, 0.5, 0.2376], ["C", 0.0, 0.8333, 0.2376], ["C", 0.0, 0.3333, 0.2376], ["H", 0.1667, 0.6667, 0.2613], ["H", 0.3333, 0.0, 0.2613], ["H", 0.1667, 0.1667, 0.2613], ["H", 0.3333, 0.5, 0.2613], ["H", 0.5, 0.8333, 0.2613], ["H", 0.5, 0.3333, 0.2613], ["H", 0.6667, 0.6667, 0.2613], ["H", 0.8333, 0.0, 0.2613], ["H", 0.6667, 0.1667, 0.2613], ["H", 0.8333, 0.5, 0.2613], ["H", 0.0, 0.8333, 0.2613], ["H", 0.0, 0.3333, 0.2613], ["Sm", 0.5398, 0.9469, 0.6818], ["O", 0.5125, 0.7391, 0.7026], ["Sm", 0.9737, 0.1399, 0.807], ["O", 0.6893, 0.6706, 0.8584], ["O", 0.7961, 0.3611, 0.7467], ["O", 0.2206, 0.3248, 0.8373], ["Sm", 0.2421, 0.5398, 0.8055], ["O", 0.3503, 0.6727, 0.9648], ["O", 0.4893, 0.4959, 0.6453], ["O", 0.2476, 0.5678, 0.7496], ["Sm", 0.308, 0.4819, 0.6771], ["Sm", 0.2764, 0.802, 0.8626], ["O", 0.4044, 0.459, 0.7849], ["O", 0.8449, 0.1627, 0.9658], ["Sc", 0.9767, 0.5018, 0.8787], ["Sm", 0.4693, 0.2796, 0.6741], ["O", 0.4847, 0.4626, 0.7017], ["O", 0.1551, 0.5641, 0.8512], ["O", 0.1351, 0.3049, 0.7064], ["Sm", 0.3773, 0.2672, 0.8073], ["O", 0.9485, 0.1203, 0.7566], ["Sm", 0.722, 0.1299, 0.8624], ["O", 0.8826, 0.6879, 0.9654], ["Sm", 0.9733, 0.1345, 0.6737], ["O", 0.0086, 0.54, 0.7037], ["O", 0.4829, 0.0175, 0.6427], ["Sc", 0.5973, 0.177, 0.7412], ["O", 0.0132, 0.9956, 0.9648], ["O", 0.805, 0.486, 0.9062], ["O", 0.9809, 0.4749, 0.964], ["Sm", 0.6576, 0.4523, 0.8686], ["O", 0.7457, 0.1186, 0.8098], ["O", 0.6057, 0.4254, 0.8207], ["O", 0.1084, 0.6899, 0.9028], ["O", 0.7849, 0.1103, 0.703], ["O", 0.2779, 0.8309, 0.6931], ["O", 0.5267, 0.9655, 0.7443], ["Sm", 0.0684, 0.8356, 0.8004], ["O", 0.1633, 0.0822, 0.7901], ["O", 0.9944, 0.4893, 0.6432], ["Sm", 0.776, 0.2893, 0.9377], ["O", 0.8444, 0.8152, 0.9124], ["O", 0.1467, 0.8065, 0.6408], ["O", 0.6944, 0.0613, 0.9106], ["O", 0.4653, 0.7073, 0.8284], ["O", 0.2975, 0.139, 0.643], ["Sm", 0.5165, 0.8739, 0.9388], ["O", 0.5263, 0.1954, 0.7807], ["O", 0.096, 0.8503, 0.8504], ["O", 0.9621, 0.3317, 0.8997], ["O", 0.659, 0.8466, 0.6468], ["Sm", 0.2834, 0.7914, 0.7418], ["O", 0.2467, 0.4312, 0.9016], ["Sm", 0.4309, 0.5882, 0.8731], ["Sm", 0.8858, 0.6199, 0.7384], ["O", 0.2664, 0.7849, 0.7959], ["O", 0.1691, 0.3465, 0.9633], ["O", 0.1568, 0.3213, 0.644], ["Sc", 0.1024, 0.2697, 0.8767], ["Sm", 0.6752, 0.6803, 0.6757], ["Sm", 0.1738, 0.5469, 0.934], ["Sm", 0.1518, 0.9558, 0.6752], ["O", 0.999, 0.9873, 0.6429], ["Sm", 0.3134, 0.3004, 0.934], ["Sm", 0.9143, 0.8828, 0.8649], ["Sm", 0.7551, 0.9282, 0.736], ["O", 0.6673, 0.3758, 0.9649], ["O", 0.8329, 0.665, 0.6461], ["O", 0.0114, 0.372, 0.7917], ["O", 0.4892, 0.0016, 0.8472], ["Sm", 0.8895, 0.0386, 0.9312], ["O", 0.1979, 0.8236, 0.9654], ["O", 0.3003, 0.1239, 0.7072], ["O", 0.3978, 0.7422, 0.8986], ["O", 0.1055, 0.115, 0.9028], ["O", 0.0931, 0.8358, 0.7475], ["O", 0.6678, 0.343, 0.6441], ["O", 0.5263, 0.0471, 0.9646], ["Sm", 0.6647, 0.6653, 0.808], ["O", 0.8791, 0.8802, 0.8134], ["O", 0.3245, 0.149, 0.9642], ["O", 0.826, 0.1756, 0.6436], ["Sm", 0.7691, 0.3572, 0.7998], ["O", 0.9624, 0.9556, 0.7047], ["Sm", 0.4759, 0.5831, 0.7423], ["Sm", 0.5224, 0.9238, 0.8011], ["Sm", 0.0629, 0.846, 0.934], ["O", 0.6835, 0.8364, 0.9618], ["O", 0.594, 0.1995, 0.6979], ["Sm", 0.0153, 0.3604, 0.7416], ["O", 0.4843, 0.4915, 0.9639], ["O", 0.3105, 0.6552, 0.6456], ["O", 0.9157, 0.0968, 0.8579], ["O", 0.7311, 0.6903, 0.7273], ["O", 0.8623, 0.6134, 0.7875], ["O", 0.6044, 0.7836, 0.7726], ["Sc", 0.1419, 0.6589, 0.6673], ["Sm", 0.8177, 0.3322, 0.6765], ["O", 0.504, 0.4439, 0.9015], ["Sm", 0.1332, 0.0824, 0.7402], ["Sm", 0.6893, 0.5901, 0.9375], ["O", 0.8079, 0.3681, 0.8505]]}, "definitions": "The barrier for holes is the channel's valence edge less the insulator's, and that for electrons is the insulator's conduction edge less the channel's. By our own rule, the glass's valence edge passes over one filled level for every 20 anions, which in oxides usually puts it 0.2 to 0.7 eV under the highest, and with nitrogen can put it further. Its conduction edge passes over up to as many empty levels that are spread over fewer than ten atoms.", "notes_on_the_results": {"caveats": ["Half or more of this design's stacks partly crystallised, so its mean barriers aren't those of a wholly amorphous insulator."]}, "run_times": ["r²SCAN and HSE06 on the channel's crystal in our DFT code (8 atoms): 8 s on 16 vCPUs (Intel Xeon).", "melt, quench and vibrations of the glass with PET-MAD, 6 runs (95 atoms): 915 to 1,081 s each on 4 vCPUs (AMD EPYC, Intel Xeon).", "r²SCAN relaxation of the glass in our DFT code, 6 runs (95 atoms): 139 to 504 s each on 16 vCPUs (Intel Xeon).", "levels of the glass in our DFT code, once with HSE06 and twice with dielectric-dependent PBE0, 6 runs (95 atoms): 301 to 598 s each on 16 vCPUs (AMD EPYC, Intel Xeon).", "melt and quench of the insulator on the channel with PET-MAD, 10 runs (270 atoms): 989 to 1,342 s each on 16 vCPUs (AMD EPYC).", "r²SCAN relaxation of the stack in our DFT code, 10 runs (366 atoms): 216 to 418 s each on 16 vCPUs (AMD EPYC, Intel Xeon)."]}